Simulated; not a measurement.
{"formula": "Nb3CrMn8", "space_group": "Cm", "property": "electric field gradients and quadrupole couplings", "method": {"name": "r²SCAN", "program": "dft", "known_error": "In our tests on 74 crystals, none a known magnet or with a U, 83 quadrupole couplings lay typically 10% from the measured ones, but small ones can be far off, and in four salts with nearly degenerate d orbitals Fe's Mössbauer splittings were mostly 1.6 to 3 times too large."}, "notes": ["The gradients are for atoms at rest. Vzz is the tensor's principal value of largest size. A coupling is the size of eQVzz/h, for the isotope's tabulated quadrupole moment Q (Stone, IAEA, INDC(NDS)-0833, 2021). A site's number counts its element's sites in the structure's order.", "The gradients are those of the magnetic state, whose order, uneven filling of the orbitals or slight distortion can give a site a gradient or an asymmetry that the structure's symmetry forbids. Where it makes a site's atoms differ, the largest is given. An NQR line leaves out the hyperfine field of that order, which would split it.", "The remaining notes are on the crystal's structure and ground state.", "r²SCAN puts the magnetic metals Cr, Fe and Co too low in energy beside many of their compounds, so one that has been made can seem unstable, most of all where that element is among its competing phases.", "r²SCAN can give a metal moments that are too large, or that the real one lacks, and can choose the wrong order.", "r²SCAN's large moments on Mn made several metals' volumes over 5% too large in our tests."], "caution": "Some of these results are doubtful; see the notes after them.", "structure": {"cell": {"a": 8.425, "b": 5.077, "c": 8.605, "beta": 108.24}, "sites": [["Nb", "2a", 0, 0, 0], ["Nb", "2a", 0.105, 0, 0.3735], ["Nb", "2a", 0.4734, 0, 0.5009], ["Cr", "2a", 0.6287, 0, 0.8726], ["Mn", "2a", 0.0518, 0, 0.6932], ["Mn", "2a", 0.3176, 0, 0.9358], ["Mn", "2a", 0.5534, 0, 0.1926], ["Mn", "2a", 0.7955, 0, 0.4432], ["Mn", "4b", 0.2996, 0.2497, 0.6881], ["Mn", "4b", 0.3002, 0.2506, 0.1875]], "relaxed_in": "r²SCAN", "starting_structure": "a calculated one from the Alexandria database"}, "values": {"sites": {"Nb1": {"Vzz_1e21_V_per_m2": -5.71, "asymmetry": 0.52, "Vzz_axis": "towards a neighbouring Mn", "isotope": "93Nb", "quadrupole_coupling_size_MHz": 44.1, "highest_NQR_line_MHz": 7.2}, "Nb2": {"Vzz_1e21_V_per_m2": -4.89, "asymmetry": 0.05, "Vzz_axis": "at 18° to its shortest bond (to Mn)", "isotope": "93Nb", "quadrupole_coupling_size_MHz": 37.8, "highest_NQR_line_MHz": 6.3}, "Nb3": {"Vzz_1e21_V_per_m2": -4.44, "asymmetry": 0.39, "Vzz_axis": "towards a neighbouring Mn", "isotope": "93Nb", "quadrupole_coupling_size_MHz": 34.3, "highest_NQR_line_MHz": 5.65}, "Cr": {"Vzz_1e21_V_per_m2": -0.78, "asymmetry": 0.45, "isotope": "53Cr", "quadrupole_coupling_size_MHz": 2.83, "highest_NQR_line_MHz": 1.46}, "Mn1": {"Vzz_1e21_V_per_m2": -1.8, "asymmetry": 0.84, "isotope": "55Mn", "quadrupole_coupling_size_MHz": 14.4, "highest_NQR_line_MHz": 3.91}, "Mn2": {"Vzz_1e21_V_per_m2": 0.91, "asymmetry": 0.61, "isotope": "55Mn", "quadrupole_coupling_size_MHz": 7.25, "highest_NQR_line_MHz": 2.04}, "Mn3": {"Vzz_1e21_V_per_m2": -2.1, "asymmetry": 0.03, "isotope": "55Mn", "quadrupole_coupling_size_MHz": 16.8, "highest_NQR_line_MHz": 5.03}, "Mn4": {"Vzz_1e21_V_per_m2": 0.79, "asymmetry": 0.74, "isotope": "55Mn", "quadrupole_coupling_size_MHz": 6.34, "highest_NQR_line_MHz": 1.75}, "Mn5": {"Vzz_1e21_V_per_m2": 1.21, "asymmetry": 0.42, "isotope": "55Mn", "quadrupole_coupling_size_MHz": 9.63, "highest_NQR_line_MHz": 2.8}, "Mn6": {"Vzz_1e21_V_per_m2": -1.65, "asymmetry": 0.93, "isotope": "55Mn", "quadrupole_coupling_size_MHz": 13.1, "highest_NQR_line_MHz": 3.52}}}, "ground_state": {"method": "r²SCAN", "program": "dft", "energy_above_hull_meV_per_atom": 83, "magnetic_order": "ferrimagnetic", "kind_of_order_is_decided_in_this_method": false}, "notes_on_the_results": {"notes": ["By Löwdin's projections, Nb1's d orbitals hold 4.51 electrons, and dxy + dx²−y² − (dxz + dyz)/2 − dz² is −0.07, with z along the axis of Vzz; Nb2's d orbitals hold 4.47 electrons, and dxy + dx²−y² − (dxz + dyz)/2 − dz² is −0.07, with z along the axis of Vzz; Nb3's d orbitals hold 4.51 electrons, and dxy + dx²−y² − (dxz + dyz)/2 − dz² is −0.14, with z along the axis of Vzz. These counts move charge from anions to cations, so they compare only between sites with like neighbours, and to about 0.03 electron. A positive imbalance makes Vzz more positive, but uneven p orbitals, which aren't counted, often outweigh it.", "At Cr, Mn1, Mn2, Mn3, Mn4, Mn5 and Mn6, a coarser mesh of k-points may change the gradient by up to a quarter, or by 0.04 × 10²¹ V/m² where it is small.", "Where the asymmetry is near 1, Vzz's sign and axis say little.", "The remaining notes are on the crystal's structure and ground state.", "The crystal's relaxation began in space group R3m with 12 atoms in the primitive cell, and didn't keep that symmetry.", "The magnetic order is undecided, since the lowest states are too close to rank with confidence."]}, "run_times": {"this_property": ["r²SCAN single point with electric field gradients, 2 runs (12 atoms, spin-polarised): 1.7 min (500 k-points) and 3.4 min (1,183 k-points) on 16 vCPUs (AMD EPYC).", "r²SCAN single point (12 atoms, 500 k-points, spin-polarised): 98 s on 16 vCPUs (AMD EPYC).", "Together these used 1.8 vCPU-hours."]}}